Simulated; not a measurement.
{"formula": "ZnPtF5", "space_group": "C2/c", "property": "Bader charges", "method": {"name": "r²SCAN, with Bader's analysis of the density", "program": "our DFT code", "known_error": "In our tests on over 100 crystals, our DFT code's and VASP's mean charges of an element differed by 0.01 e in the median, and by about 0.3 e at most, in perchlorates, where our DFT code's match a calculation with all the electrons."}, "notes": ["A Bader charge is not an oxidation state: in a salt it's usually smaller, and in an alloy it also counts how the atoms share the space.", "Our own script averages the atoms' charges, and gives any maximum of the density on a bond between two like atoms of a non-metal or metalloid to those atoms.", "The values leave out spin–orbit coupling.", "The remaining notes are on the crystal's structure and ground state.", "With spin–orbit coupling a gap in r²SCAN is usually too narrow, so it needn't be nearer the real one than the gap without.", "The magnetic orders were compared without spin–orbit coupling, which is strong on Pt, and can change which is lowest.", "r²SCAN can choose the wrong magnetic order, or give one to a crystal that really has none."], "caution": "The crystal's structure or ground state is in some doubt; see the notes after the results.", "structure": {"cell": {"a": 8.155, "b": 6.484, "c": 8.12, "beta": 112.82}, "sites": [["Zn", "4e", 0, 0.1015, 0.25], ["Pt", "4c", 0.25, 0.25, 0], ["F", "4e", 0, 0.7879, 0.25], ["F", "8f", 0.1172, 0.302, 0.1535], ["F", "8f", 0.1896, 0.0454, 0.4908]], "relaxed_in": "r²SCAN", "starting_structure": "a calculated one from the Alexandria database"}, "values": {"mean_charges_e": {"Zn": 1.52, "Pt": 1.65, "F": -0.63}, "mean_basin_volumes_Å3": {"Zn": 9.9, "Pt": 15.7, "F": 14.5}}, "ground_state": {"method": "r²SCAN", "program": "our DFT code", "energy_above_hull_meV_per_atom": 133, "magnetic_order": "antiferromagnetic"}, "notes_on_the_results": {"notes": ["The remaining notes are on the crystal's structure and ground state.", "Another structure of this formula, one built by analogy with a form of ZnNiF₅, in space group P-1, lies 34 meV per atom below the crystal.", "Without a U, the gap in r²SCAN of a compound with moments on an open d shell can be several times too narrow."]}, "run_times": {"this_property": ["Our DFT code, r²SCAN single point with Bader charges (14 atoms, 192 k-points, spin-polarised): 24 s on 16 vCPUs (AMD EPYC)."]}}